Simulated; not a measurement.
{"formula": "NaCuO2", "space_group": "C2/m", "property": "lattice thermal conductivity", "of": {"temperature_K": 300}, "method": {"name": "the phonons' Boltzmann equation with three-phonon, four-phonon and isotope scattering, and wave-like tunnelling between branches, on forces from r²SCAN", "program": "The DFT code, phono3py 4.13 and FourPhonon 1.3, with our own scripts for the force constants", "known_error": "In our test of r²SCAN near 300 K on 44 crystals that are bonded in three dimensions, it lay typically 13% above single crystals' measured values and 50% above polycrystals', and one in ten was off by a factor of 2."}, "notes": ["The conductivity is a mean over directions, for the perfect lattice as it is at 0 K, whether or not that survives to this temperature.", "The force constants were fitted to the forces in 192 randomly displaced supercells, with Born charges found by perturbation theory with r²SCAN.", "The strongest bonds set the cubic forces' share, which says little of a loosely held atom.", "The carriers' medians are weighted by the heat that each mode carries, and that of the free path needn't be the product of the other two. These medians follow whichever modes still carry the heat, so more scattering can raise them.", "The carriers' speed along a direction is only its part that way, and the figures that name no direction are of the mean.", "Branches are counted from the lowest at each wavevector.", "The phonons' mesh has 3,402 wavevectors, and a listed mode's share of the heat is that of all its equivalent wavevectors together. The modes nearest Γ also stand for the longer waves that the mesh misses, so their shares, and those of the lowest frequencies, depend on the mesh.", "Tunnelling between branches is in the conductivity, and is left out of the shares of the heat and of the medians.", "The grains' walls are taken to scatter every phonon. The values by axis within one grain include tunnelling.", "The crystal is taken as perfectly ordered, and any mixing of its elements on one kind of site, as in a solid solution, would usually lower the conductivity, and greatly if their masses differ widely.", "Wavevectors q are in the reciprocal axes of the conventional cell.", "The remaining notes are on the crystal's structure and ground state.", "In our tests on oxides and fluorides of Cu or Ag that is beyond divalent, the gap in r²SCAN was typically 45 to 65% narrower than HSE06's, which may itself be too wide."], "structure": {"cell": {"a": 6.387, "b": 2.729, "c": 6.167, "beta": 122.13}, "sites": [["Na", "2a", 0, 0, 0], ["Cu", "2d", 0, 0.5, 0.5], ["O", "4i", 0.1589, 0, 0.727]], "relaxed_in": "r²SCAN", "starting_structure": "a measured one from the Crystallography Open Database"}, "values": {"conductivity_W_per_m_K": 19, "conductivity_by_axis_W_per_m_K": {"a": 6.2, "b": 41, "c": 7.3}, "principal_conductivities_W_per_m_K": [5.7, 9.8, 41], "isotopically_pure_conductivity_W_per_m_K": 19, "conductivity_in_100_nm_grains_W_per_m_K": 14, "conductivity_by_axis_within_one_100_nm_grain_W_per_m_K": {"a": 4.2, "b": 31, "c": 5.0}, "frequency_below_which_heat_is_carried_in_100_nm_grains_cm-1": {"50%": 144, "90%": 294}, "percent_of_heat_by_the_lowest_three_branches_in_100_nm_grains": 67, "lattice_thermal_diffusivity_mm2_per_s": 6.6, "isochoric_heat_capacity_MJ_per_m3_K": 2.83, "heat_carriers": {"median_free_path_nm": 26, "median_speed_km_per_s": 4.1, "median_lifetime_ps": 5.1, "percent_of_heat_capacity_that_carries_half_the_heat": 3.5}, "heat_carriers_along_the_best_direction": {"median_speed_km_per_s": 4.5, "median_lifetime_ps": 4.6, "percent_of_heat_capacity_that_carries_half_the_heat": 2.9}, "heat_carriers_along_the_worst_direction": {"median_speed_km_per_s": 1.7, "median_lifetime_ps": 7.2, "percent_of_heat_capacity_that_carries_half_the_heat": 1.2}, "frequency_below_which_heat_is_carried_cm-1": {"50%": 121, "90%": 259}, "percent_of_heat_by_frequency_cm-1": {"0 to 50": 14, "50 to 100": 26, "100 to 150": 21, "150 to 200": 18, "200 to 250": 9, "250 to 300": 5, "300 to 350": 3, "over 350": 4}, "percent_of_heat_by_branch": {"1": 20, "2": 21, "3": 33, "4": 9, "5": 6, "6": 2, "7 to 12": 9}, "modes_that_carry_the_most_heat": [{"branch": 3, "at": "q = (1/9, 1/21, −1/9)", "equivalent_wavevectors": 4, "frequency_cm-1": 53, "speed_km_per_s": 8.3, "lifetime_ps": 50, "percent_of_heat": 3.3}, {"branch": 3, "at": "q = (0, 1/21, 0)", "equivalent_wavevectors": 2, "frequency_cm-1": 51, "speed_km_per_s": 8.7, "lifetime_ps": 59, "percent_of_heat": 2.3}, {"branch": 2, "at": "q = (1/9, 0, −1/9)", "equivalent_wavevectors": 2, "frequency_cm-1": 17, "speed_km_per_s": 3.3, "lifetime_ps": 230, "percent_of_heat": 1.4}, {"branch": 2, "at": "q = (0, 1/21, 1/9)", "equivalent_wavevectors": 4, "frequency_cm-1": 40, "speed_km_per_s": 4.4, "lifetime_ps": 45, "percent_of_heat": 0.8}, {"branch": 1, "at": "q = (1/9, 0, 0)", "equivalent_wavevectors": 2, "frequency_cm-1": 19, "speed_km_per_s": 2.8, "lifetime_ps": 160, "percent_of_heat": 0.7}, {"branch": 3, "at": "q = (1/9, 2/21, −1/9)", "equivalent_wavevectors": 4, "frequency_cm-1": 101, "speed_km_per_s": 8.0, "lifetime_ps": 14, "percent_of_heat": 0.7}, {"branch": 1, "at": "q = (1/9, 1/21, 0)", "equivalent_wavevectors": 4, "frequency_cm-1": 21, "speed_km_per_s": 2.7, "lifetime_ps": 95, "percent_of_heat": 0.7}, {"branch": 3, "at": "q = (0, 0, 1/9)", "equivalent_wavevectors": 2, "frequency_cm-1": 44, "speed_km_per_s": 6.2, "lifetime_ps": 27, "percent_of_heat": 0.6}], "heat_capacity_weighted_anharmonic_linewidth_percent_of_frequency": 1.9, "cubic_forces_at_classical_thermal_displacements_percent_of_harmonic": 17, "four_phonon_percent_of_heat_carrying_phonons_scattering": 15, "tunnelling_percent_of_conductivity": 1}, "ground_state": {"method": "r²SCAN", "program": "dft", "energy_above_hull_meV_per_atom": 0, "magnetic_order": "none"}, "notes_on_the_results": {"notes": ["The direction of the lowest principal value lies 19° from a.", "The conductivity would be 24% higher without four-phonon scattering, and 7% lower in the relaxation-time approximation.", "Our own correction for the longest sound waves, which phono3py's mesh samples poorly, gives 6% of the conductivity.", "By the fitted force constants, the lowest optical mode at Γ is 160 cm⁻¹, moving the atoms mostly along b, with 80% of its kinetic energy on Na and 15% on Cu; and the lowest mode of the waves that double the cell, at the zone-boundary point q = (1, 0, 0), is 64 cm⁻¹, moving the atoms mostly along b, with 54% of its kinetic energy on Cu, 26% on O and 20% on Na. A mode can be low because its atoms are heavy, so these shares needn't show which atom is held most loosely.", "A separate calculation of its harmonic spectrum, by frozen waves, found no imaginary mode at its own wavevectors."]}, "run_times": {"this_property": ["Drawing of randomly displaced supercells: 1 s on 4 vCPUs (Intel Xeon).", "r²SCAN single point, 192 runs: from 8 s (16 atoms, 3×3×3 k-mesh) to 28 s (32 atoms, 24 k-points) on 4 vCPUs (AMD EPYC), summing to 48 min.", "r²SCAN single point, 4 runs (32 atoms): from 15 s to 20 s (both of those: 63 k-points) on 16 vCPUs (AMD EPYC), summing to 67 s.", "r²SCAN DFPT permittivity and Born charges with their ground state (4 atoms, 480 k-points, further k-points of its own for the field's response): 9 s on 16 vCPUs (AMD EPYC).", "phono3py and FourPhonon, phonon Boltzmann transport with three-phonon scattering and randomly sampled four-phonon processes, after a fit of force constants to given forces (4 atoms, 3,402 three-phonon q-points): 7.8 min on 16 vCPUs (Intel Xeon).", "Together these used 5.6 vCPU-hours."]}}